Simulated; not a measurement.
{"formula": "MnCoSi", "space_group": "P6_3/mmc", "property": "magnetic ground state among collinear orders", "method": {"name": "r²SCAN", "program": "dft", "known_error": "On metals of V to Ni other than oxides and halides in our tests, it told rightly whether a magnet has a net moment or is an antiferromagnet in 82 of 96, made strong magnets' net moments 14% too large on average, and gave moments to 13 of 22 that have no magnetic order. Its competing phases and elements may have used any of our builds. Put on one zero, their energies agreed within 0.13 meV per atom in nine of ten, but about one magnetic run in fifty ended in another state."}, "notes": ["The moments are spins alone, and a site's is that within a sphere whose radius is about 0.4 of its atom's shortest bond.", "r²SCAN puts the magnetic metals Cr, Fe and Co too low in energy beside many of their compounds, so one that has been made can seem unstable, most of all where that element is among its competing phases.", "Plain r²SCAN's moments in the antiferromagnetic metals that we tested were about right where the measured ones are large, but 1 to 2 μB too high where those are about 2 μB or less. Plain r²SCAN also gives moments, small or large, to many metals that have no magnetic order.", "r²SCAN's large moments on Mn made several metals' volumes over 5% too large in our tests."], "caution": "Some of these results are doubtful; see the notes after them.", "values": {"magnetic_order": "antiferromagnetic", "kind_of_order_is_decided_in_this_method": true, "net_moment_μB_per_formula_unit": 0.0, "site_moments_μB": {"Mn": [3.28, -3.28], "Co": [0.61, -0.61, 0.0], "Si": [0.08, -0.08, 0.0]}, "list_of_orders": [{"order": "the ground state's order (spins opposed in half of the Mn–Mn pairs at 2.61 Å and none at 3.95 Å)", "energy_meV_per_magnetic_atom": -21}, {"order": "parallel spins", "energy_meV_per_magnetic_atom": 0}, {"order": "spins opposed in all of the Mn–Mn pairs at 2.61 Å and none at 3.95 Å", "energy_meV_per_magnetic_atom": 20}, {"order": "spins opposed in none of the Mn–Mn pairs at 2.61 Å and 2/3 at 3.95 Å", "energy_meV_per_magnetic_atom": 41}]}, "structure": {"cell": {"a": 3.933, "c": 5.196}, "sites": [["Mn", "2a", 0, 0, 0], ["Co", "2c", "1/3", "2/3", 0.25], ["Si", "2d", "1/3", "2/3", 0.75]], "relaxed_in": "r²SCAN", "starting_structure": "a calculated one from the Open Quantum Materials Database"}, "ground_state": {"method": "r²SCAN", "program": "dft", "energy_above_hull_meV_per_atom": 90}, "notes_on_the_results": {"notes": ["By their coarse meshes of k-points, the list's energies can be several meV off.", "The crystal lies 90 meV per atom above another structure of this formula, a measured one (COD 1009071) in space group Pnma.", "Spins are opposed in half of the Mn–Mn pairs at 2.60 Å and in none of the Co–Mn pairs at 2.62 Å. The spins form (001) layers 1.3 to 2.6 Å apart, three up and three down.", "This is the lowest state found from nine collinear starts. The list's distances and energies, per magnetic atom, are from rougher runs with fewer k-points, on the structure relaxed from parallel spins. With the two compared states relaxed and with the full k-points, this state lies 23 meV per magnetic atom below parallel spins. The list leaves out further states, from +93 up. The atoms that count as magnetic here are all of the Mn and half of the Co."]}}